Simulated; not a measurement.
{"series": "Competing phases: rutile TiO₂ with n times 1 Mg for Ti and 2 interstitial H, in the lowest arrangement found, stress-free", "what_changes": "the share", "about": "These values are gathered from the members' own records, and the series may have further members that aren't given here. A pair of members is compared in the methods that have both. The methods disagree on it if two put it in opposite orders, each by more than any stated margin, and it's otherwise too close to tell if one is within that margin. Signs are counted likewise. A percentage is null where the mean size is within the margin. Agreement between methods doesn't show that they're right.", "quantities": [{"quantity": "the anatase phase's energy over the rutile one's, in meV per formula unit", "methods_and_checks": [{"for": ["n = 0"], "about": "DFT in VASP at 0 K, in small ordered cells, from structures that the learned potential PET-MAD proposed. Each functional has its own relaxations, but for HSE06, which is on the r²SCAN+rVV10 structures. Of the checks against measurements that bear on such cells, r²SCAN+rVV10 passed none and missed 1, as the members' records say. Every method here puts undoped anatase, brookite and α-PbO₂-type TiO₂ below rutile, though all three are measured to lie above it."}, {"for": ["n = 1 in 16 formula units, Ti₁₅MgH₂O₃₂", "n = 1 in 8 formula units, Ti₇MgH₂O₁₆"], "about": "DFT in VASP at 0 K, in small ordered cells, from structures that the learned potential PET-MAD proposed. Each functional has its own relaxations, but for HSE06, which is on the r²SCAN+rVV10 structures. Of the checks against measurements that bear on such cells, r²SCAN+rVV10 passed none and missed 1, as the members' records say. A doped cell is one arrangement in one shape of cell, either of which can decide the sign of a change. Every method here puts undoped anatase, brookite and α-PbO₂-type TiO₂ below rutile, though all three are measured to lie above it."}], "members": [{"member": "n = 0", "r²SCAN+rVV10": -4.3, "PBEsol": -62.8, "LDA": -34.6, "HSE06": -91.3}, {"member": "n = 1 in 16 formula units, Ti₁₅MgH₂O₃₂", "r²SCAN+rVV10": 20.1, "PBEsol": -33.5, "LDA": -9.1, "HSE06": -60.0}, {"member": "n = 1 in 8 formula units, Ti₇MgH₂O₁₆", "r²SCAN+rVV10": 30.2, "PBEsol": -21.3, "LDA": -4.4, "HSE06": -37.7}], "agreement": {"margin": 1.5, "all methods": {"on_each_member's_sign": {"agree": 1, "disagree": 2}, "on_each_pair's_order": {"agree": 3, "disagree": 0}}, "PBEsol against r²SCAN+rVV10": {"on_each_member's_sign": {"agree": 1, "disagree": 2}, "on_each_pair's_order": {"agree": 3, "disagree": 0}, "mean_difference": -54.5, "mean_absolute_difference_as_percent_of_the_mean_size": 299.6, "mean_absolute_difference_in_changes_between_members_as_percent_of_their_mean_size": 20.3}, "LDA against r²SCAN+rVV10": {"on_each_member's_sign": {"agree": 1, "disagree": 2}, "on_each_pair's_order": {"agree": 3, "disagree": 0}, "mean_difference": -31.4, "mean_absolute_difference_as_percent_of_the_mean_size": 172.3, "mean_absolute_difference_in_changes_between_members_as_percent_of_their_mean_size": 15.7}, "HSE06 against r²SCAN+rVV10": {"on_each_member's_sign": {"agree": 1, "disagree": 2}, "on_each_pair's_order": {"agree": 3, "disagree": 0}, "mean_difference": -78.3, "mean_absolute_difference_as_percent_of_the_mean_size": 430.4, "mean_absolute_difference_in_changes_between_members_as_percent_of_their_mean_size": 55.4}}}]}